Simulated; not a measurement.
{"formula": "Ba2Au2In", "space_group": "P4/mbm", "property": "relaxed structure and formation energy", "method": {"name": "r²SCAN", "program": "dft", "known_error": "On alloys and other crystals with few anions or none in our tests, it missed measured formation enthalpies by 0.05 eV per atom and volumes by 1.5% on average. Its competing phases and elements may have used any of our builds. Put on one zero, their energies agreed within 0.13 meV per atom in nine of ten, but about one magnetic run in fifty ended in another state."}, "notes": ["A learned potential took the relaxation's first steps, and DFT finished it. No distortion of lower symmetry was looked for, except any that an order of spins or orbitals brings, so the crystal may be unstable against one.", "The values with spin–orbit coupling rest on a further run, with no atom moved. All the others leave it out.", "The hull is built from a list of measured and predicted phases of these elements, in the same method. Most of those were relaxed by a learned potential and then loosely by DFT, which in a few left the potential's cell as it was.", "In our tests the cohesive energies of 22 transition metals missed by 0.4 eV per atom on average, and a compound carries its elements' errors in proportion.", "The states at the Fermi level are averaged over about 0.1 eV.", "The formation energy is relative to bcc Ba, fcc Au and tetragonal In."], "structure": {"cell": {"a": 8.501, "c": 4.363}, "sites": [["Ba", "4g", 0.1788, 0.6788, 0], ["Au", "4h", 0.3785, 0.8785, 0.5], ["In", "2b", 0, 0, 0.5]], "relaxed_in": "r²SCAN", "before_relaxation": {"source": "a calculated one from the Alexandria database", "space_group": "P4/mbm", "cell": {"a": 8.569, "c": 4.426}, "sites": [["Ba", "4g", 0.178, 0.678, 0], ["Au", "4h", 0.3778, 0.8778, 0.5], ["In", "2b", 0, 0, 0.5]]}}, "values": {"formation_energy_eV_per_atom": -0.711, "energy_above_hull_meV_per_atom": 46, "cohesive_energy_eV_per_atom": 3.37, "band_gap_eV": 0.0, "states_at_fermi_level_per_eV_per_atom": 0.67, "unenhanced_sommerfeld_coefficient_mJ_per_K2_per_mol_of_atoms": 1.57, "density_g_per_cm3": 8.25, "volume_Å3_per_atom": 31.53, "magnetic_order": "none", "formation_energy_with_spin_orbit_eV_per_atom": -0.701, "band_gap_with_spin_orbit_eV": 0.0, "states_at_fermi_level_with_spin_orbit_per_eV_per_atom": 0.66, "dimensions_of_bonding": 3, "is_polar": false, "nearest_neighbours_Å": {"Au–Au": 2.92, "Ba–Au": 3.24, "Au–In": 3.38}, "neighbours": {"Ba": "6 Au (2 at 3.24 and 4 at 3.39 Å) and 4 In at 3.81 Å", "Au": "1 Au at 2.92 Å, 6 Ba (2 at 3.24 and 4 at 3.39 Å) and 2 In at 3.38 Å", "In": "4 Au at 3.38 Å and 8 Ba at 3.81 Å"}, "lowest_mixture_of_other_formulas": [{"formula": "Ba3Au5", "space_group": "Cmcm", "share_of_atoms": 0.4, "formation_energy_eV_per_atom": -0.81, "structure_is_by_analogy": true}, {"formula": "BaAu", "space_group": "Pnma", "share_of_atoms": 0.3, "formation_energy_eV_per_atom": -0.789, "structure_is_from": "the Materials Project"}, {"formula": "BaIn2", "space_group": "Imma", "share_of_atoms": 0.3, "formation_energy_eV_per_atom": -0.655, "structure_is_from": "the Materials Project"}], "energy_above_that_mixture_meV_per_atom": 46}, "notes_on_the_results": {"notes": ["Another structure of this formula, one from Alexandria in space group C2/c, lies 18 meV per atom below the crystal. That structure has a formation energy of −0.729 eV per atom and 30.5 Å³ per atom, and is listed with 10 atoms in its primitive cell. On its own mesh of k-points, that structure's gap is zero in r²SCAN.", "No lower state came from starting with parallel or opposed spins."]}, "run_times": {"relaxation_and_ground_state": ["The learned potential PET-MAD, first guess at the structure, which DFT may not use (10 atoms): 12 s on 4 vCPUs (AMD EPYC).", "r²SCAN single point, 8 runs (10 atoms): from 9 s (108 k-points, light settings) to 25 s (108 k-points, spin-polarised, light settings) on 4 vCPUs (Intel Xeon), summing to 2.5 min.", "r²SCAN single point, 3 runs (20 atoms, spin-polarised, light settings): from 10 s (48 k-points) to 52 s (54 k-points) on 16 vCPUs, summing to 85 s.", "r²SCAN relaxation, 2 runs (10 atoms): 5 s (160 k-points, 5 steps) and 7 s (256 k-points, 4 steps) on 16 vCPUs (AMD EPYC).", "r²SCAN single point with band energies (10 atoms, 160 k-points, bands at 93 k-points): 7 s on 16 vCPUs (AMD EPYC).", "r²SCAN single point with density of states (10 atoms, 64 k-points, 512-point k-mesh for the density of states): 32 s on 4 vCPUs (Intel Xeon).", "r²SCAN+SOC single point with density of states (10 atoms, 64 k-points, 512-point k-mesh for the density of states): 13 s on 16 vCPUs (AMD EPYC).", "Together these used 44 vCPU-minutes."]}}